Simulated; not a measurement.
{"property": "core-level binding energies and their shifts (XPS)", "surface": "bare Cu(111)", "species": "HO2 (hydroperoxyl radical), adsorbed whole. 1 of its O is bonded to 2 Cu of the surface; 1 of its O is bonded to 1 Cu of the surface.", "structure_from": "r²SCAN+rVV10 in our DFT code relaxed it, after a search with a learned potential. It's the lowest structure found in which the adsorbate stays whole, but the search also met a lower product of a reaction. In that functional it lies at -1.93 eV from the clean slab and the free adsorbate.", "series": ["Core levels after adsorption of HO2 on the metals, nitrides and oxides that meet in selective deposition, changing the surface"], "slab": "The slab was cut from the bulk crystal, with 4 atomic layers. The lowest 2 are held at the bulk's places. Here its cell has 64 Cu, 2 O and H in all, on 0.88 nm², which makes 1.14 of the added species per nm².", "definition": "A binding energy is the energy that takes one electron out of that atom's core shell, with the other electrons relaxed and the nuclei held, as in the main line of an X-ray photoelectron spectrum (XPS). It counts from the Fermi level. For a shift from a gas, the clean face's work function is added. A shift is this line less the other, so that a positive one is a higher binding energy. Its initial-state part is the change in the depth of the shell's Kohn–Sham level without a hole, and its final-state part is the rest, which is negative where the hole is better screened. Satellites, multiplets and vibrations are left out.", "method": "Plane-wave PAW DFT in VASP 6.6.1, in r²SCAN, RPBE and PBEsol, all on that one structure, with a cutoff of 450 eV, real-space projectors, Gaussian smearing of 0.15 eV, a shifted 4×4 mesh, and the Coulomb kernel cut off across the vacuum. The PAW files are Cu, O and H. Each energy is the difference of two self-consistent total energies, with and without the hole (ΔSCF). The hole is spherical and has no spin, and the rest of the core is frozen. The runs have no spin. The electron goes to the Fermi level. Our own classical correction, for a charge and its mirror image with the calculated dipole, takes out the repulsion of the hole's periodic images. Charges are Bader's, from critic2, and count the hole's own. They're only a rough guide to a shift, since a hole makes its atom's basin swell, and the border between two atoms of one element moves easily. So a species' gain of Bader electrons overstates what the hole draws from the slab, most of all where its atom is bonded to the surface. A bond here is a distance within about 0.4 Å of the sum of two covalent radii.", "scale": "The calculation gives only differences, so each functional is made to match one measured line of each element, which no shift depends on: O 1s at 539.9 eV in H2O gas (as given by Ozaki et al., 2016); Cu 2p3/2 at 932.7 eV from the Fermi level in copper (as given by the X-Ray Data Booklet).", "known_errors": "Our lab check was on faces of metals, clean and with atoms or small molecules. r²SCAN missed 19 measured shifts of the substrate's own top atoms by 0.07 eV on average, or 20% of their mean size (RPBE by 0.06 eV and PBEsol by 0.06 eV), and by 0.1 at most, and had the right sign in 15 of the 15 of 0.2 eV or more. It missed 34 binding energies by 0.20 eV on average, or 0.05% (RPBE by 0.26 eV and PBEsol by 0.27 eV), and by 0.7 at most. In a change of those from one species or surface to another it missed by 0.29 eV, or 23% of the changes' mean size. That met our own marks. On the molecules by which we chose the PAW files, r²SCAN's shifts differed on average from those of all-electron PySCF, whose whole core relaxes, by 0.03 eV for O (2%; 8 molecules; 0.05 eV in the final-state part alone) and 0.09 eV for Cu (16%; 3 molecules; 0.10 eV in the final-state part alone). In tests on Al, Cu or Ru, a line moved by 0.02 eV on average and 0.07 at most with the holes twice as far apart, at the same coverage (6 holes, in PBEsol); by 0.01 eV on average and 0.02 at most with a finer k-mesh (6 holes, in PBEsol); by 0.04 eV on average and 0.14 at most with a cutoff of 600 eV and exact projectors (6 holes, in r²SCAN). At the top of a tall species the holes' distance moved one by 0.11 eV. No thicker slab of a metal was tested. No shift of a surface species from a free molecule was checked against measurements, and such a one also has the error of the face's vacuum level. The lines are for this coverage, and include the field of the species in the other cells. In three PBEsol tests outside metals, a quarter of the coverage moved a line by 0.14 to 0.37 eV, or 14 to 27% of the species' change to the vacuum level. A line also depends on its structure: bonds 0.02 Å shorter moved one molecule's Hf 4f by 0.22 eV.", "substrate": {"about": "Its own lines are of a hole in a supercell of 64 atoms of the bulk crystal, at the slab's calculated lattice. The scales' crystals have lattices of their own, so even a pure metal's line can differ a little from the one that sets its scale.", "binding_energy_eV": {"Cu 2p3/2": {"r²SCAN": 932.8, "RPBE": 932.81, "PBEsol": 932.81}}, "clean_face's_work_function_eV": {"r²SCAN": 4.85, "RPBE": 4.61, "PBEsol": 4.92}, "work_function_with_the_species_in_r²SCAN_eV": 4.65}, "lines": [{"line": "O 1s", "atom": "O1", "which_is": "O in HO2, bonded to O, and to 2 Cu of the surface", "atoms_like_it_with_itself": 1, "bond_lengths_ang": {"O": [1.53], "surface Cu": [1.98, 1.99]}, "height_over_the_clean_face's_outermost_heavy_atom_ang": 1.5, "binding_energy_eV": {"r²SCAN": 530.73, "RPBE": 530.68, "PBEsol": 530.87}, "shifts": [{"from": "free H2O's O bonded to 2 H", "eV": {"r²SCAN": -4.32, "RPBE": -4.61, "PBEsol": -4.11}, "initial-state_part_in_r²SCAN_eV": 1.86, "final-state_part_in_r²SCAN_eV": -6.18}], "in_r²SCAN": {"bader_charge_without_and_with_the_hole_e": [-0.57, -0.46], "species'_gain_of_bader_electrons_with_the_hole": 0.89, "correction_for_the_hole's_images_already_included_eV": 0.0}}, {"line": "O 1s", "atom": "O2", "which_is": "O in HO2, bonded to H and O, and to Cu of the surface", "atoms_like_it_with_itself": 1, "bond_lengths_ang": {"H": [0.97], "O": [1.53], "surface Cu": [2.09]}, "height_over_the_clean_face's_outermost_heavy_atom_ang": 2.0, "binding_energy_eV": {"r²SCAN": 531.93, "RPBE": 531.89, "PBEsol": 531.96}, "shifts": [{"from": "free H2O's O bonded to 2 H", "eV": {"r²SCAN": -3.11, "RPBE": -3.4, "PBEsol": -3.02}, "initial-state_part_in_r²SCAN_eV": 2.63, "final-state_part_in_r²SCAN_eV": -5.74}], "in_r²SCAN": {"bader_charge_without_and_with_the_hole_e": [-0.71, -0.6], "species'_gain_of_bader_electrons_with_the_hole": 0.81, "correction_for_the_hole's_images_already_included_eV": -0.01}}, {"line": "Cu 2p3/2", "atom": "Cu3", "which_is": "surface Cu bonded to 9 Cu, and to O of the species", "atoms_like_it_with_itself": 3, "bond_lengths_ang": {"Cu": "2.48 to 2.67", "species O": [1.98]}, "height_over_the_clean_face's_outermost_heavy_atom_ang": 0.1, "binding_energy_eV": {"r²SCAN": 932.42, "RPBE": 932.44, "PBEsol": 932.45}, "shifts": [{"from": "the substrate's own line", "eV": {"r²SCAN": -0.38, "RPBE": -0.37, "PBEsol": -0.37}, "initial-state_part_in_r²SCAN_eV": -0.28, "final-state_part_in_r²SCAN_eV": -0.1}], "in_r²SCAN": {"bader_charge_without_and_with_the_hole_e": [0.2, 0.69], "range_of_the_like_atoms'_initial-state_shifts_from_this_one_eV": [-0.13, 0.01], "correction_for_the_hole's_images_already_included_eV": 0.0}}], "agreement_of_the_functionals": {"shifts_whose_sign_they_agree_on": 3, "shifts_whose_sign_they_disagree_on": 0, "their_mean_span": "0.30 eV, or 11% of the shifts' mean size"}, "clean_face's_top_atoms'_binding_energies_in_r²SCAN_eV": ["Cu bonded to 9 Cu, 0.0 Å deep: 932.48", "Cu bonded to 12 Cu, 2.0 Å deep: 932.77"], "structure": {"about": "In Å, with z along the outward normal. The atoms with lines are numbered, and the rest of the species and the slab's nearest atoms follow.", "cell_ang": [[10.07, 0.0, 0.0], [-5.035, 8.721, 0.0], [0.0, 0.0, 19.0]], "atoms": ["O1 0.00 0.00 0.00", "O2 -1.23 0.78 0.47", "Cu3 0.78 1.05 -1.49", "H -1.70 0.09 0.96", "Cu -0.53 -1.20 -1.49", "Cu -1.89 1.08 -1.50", "Cu 1.96 1.75 -3.55", "Cu 3.26 1.03 -1.56", "Cu 1.98 3.22 -1.55", "Cu -0.53 1.74 -3.54", "Cu 0.73 -0.43 -3.56", "Cu -0.54 3.24 -1.57", "Cu 2.04 -1.18 -1.58", "Cu -3.08 -1.17 -1.58", "Cu 3.25 -0.42 -3.59", "Cu 0.73 3.93 -3.58"]}, "run_times": ["the ground state of a slab in VASP, in PBEsol and then RPBE and then r²SCAN (67 atoms): 1,427 s on 16 vCPUs (AMD EPYC).", "a core hole of a slab in VASP, in PBEsol and then RPBE and then r²SCAN, 3 runs (67 atoms): 1,169 to 2,158 s each on 16 vCPUs (AMD EPYC)."]}